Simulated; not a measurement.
{"formula": "PtSnTe", "space_group": "Pca2_1", "property": "point defect", "of": {"defect": "F on Te's site"}, "method": {"name": "r²SCAN supercell at one k-point, searched from several starting structures in PBEsol, corrected for its size, and set against HSE06's band edges", "program": "VASP 6.6.1, with our DFT code for the band edges and the permittivity, and pydefect 0.10.1 for the correction", "known_error": "Twenty donors' levels were 0.15 eV from measured ones on average, but the seven deeper than 0.1 eV were 0.4 off and the worst 1.4; formation energies were 0.5 eV off for Schottky and Frenkel pairs, nearly all in halides, and a like calculation of neutral oxygen vacancies was 0.8 eV off; those tests had no host whose gap r²SCAN closes."}, "notes": ["F₂ is taken as no richer than at 1000 K and 1 bar, and all else is at 0 K."], "caution": "Some of these results are doubtful; see the notes after them.", "values": {"host_band_gap_eV": 0.17, "stable_charges": [1, 0], "further_charges_may_be_stable": true, "transition_levels": [{"charges": "+1/0", "above_valence_band_eV": 0.16, "below_conduction_band_eV": 0.01, "kind": "shallow donor"}], "formation_energy_with_fermi_level_at_valence_band_top_eV": {"+1": 1.1, "0": 1.26}, "formation_energy_with_fermi_level_in_mid_gap_eV": 1.18, "growth_for_these_energies": {"favours_the_defect": "most", "chemical_potentials_from_elements_at_0_K_eV": {"F": -3.21, "Te": -0.48}, "in_equilibrium_with": ["solid PtSn from the Materials Project", "solid Sn₃F₈ from the Materials Project", "solid Pt₂Te₃ from the Materials Project"]}}, "structure": {"cell": {"a": 6.542, "b": 6.567, "c": 6.528}, "sites": [["Pt", "4a", 0.0043, 0.2452, 0], ["Sn", "4a", 0.1286, 0.1189, 0.37], ["Te", "4a", 0.1247, 0.6287, 0.1229]], "relaxed_in": "r²SCAN", "starting_structure": "a calculated one from the Materials Cloud three-dimensional crystals database, as copied in the data set Massive Atomic Diversity"}, "ground_state": {"method": "r²SCAN", "program": "our DFT code", "energy_above_hull_meV_per_atom": 0, "magnetic_order": "none"}, "notes_on_the_results": {"notes": ["Charges from +1 to −1 were calculated, in a supercell of 48 atoms whose images lie 11.3 Å apart. There, at one mean-value k-point, away from Γ, VASP relaxed ten defect structures with PBEsol, and then, with r²SCAN, the best at each charge that the defect held. A relaxation stops, often at its first step in the second functional, once it is predicted to gain under 4 meV more in the first or 8 meV in the second, and that gain is counted. One that runs out of steps may have up to 50 meV left. The size correction (after Kumagai and Oba) uses a static permittivity of 29 to 30 by axis, from our DFT code's perturbation theory with r²SCAN. That functional gives this crystal a direct gap of only 0.25 eV, so the permittivity is a rough one, from a coarse k-mesh that avoids the points of high symmetry.", "Aligned by the mean electrostatic potential, HSE06's valence-band top lies 0.15 eV below r²SCAN's, and its conduction-band bottom 0.05 eV below r²SCAN's, whose gap is 0.06 eV with the supercell's settings. Spin–orbit coupling is left out, and may narrow that gap by up to a few tenths of an eV. Unless it is said below, a deep level stays put while those edges move, so its depth changes by that edge's shift.", "The level (+1/0) is shallow: no deeper state of its electron was found by a search that began in PBEsol, and a hydrogen-like model with a calculated band mass of 0.41 free-electron masses binds it by under 0.01 eV.", "At a charge of +1, it has 1 Sn at 2.05 Å, where Te had 3 Pt at 2.73 to 2.76 Å and 1 Sn at 2.87 Å (of which 3 Pt are now 3.01 to 3.08 Å away), and lies 0.7 Å off the site.", "This method can miss carriers that trap themselves on low-spin Co in its oxides, so it may miss one on Pt here, and a shallow level may in truth be deep. At a charge of −1 the extra electrons spread widely from each of the search's usual starting structures that settled in PBEsol, whose conduction band lies too low. So four distorted starting structures were relaxed again at a k-point where that band lies 0.25 eV higher. None gave a settled structure with those electrons localised in the gap. A DX centre isn't ruled out.", "With so narrow a gap in r²SCAN the bands are far from parabolic, so the band mass is rough, and so is a shallow level's depth. Only the nearest neighbours are listed, so longer bonds may be left out.", "Another form of this crystal is 4 meV per atom lower, so this one may be unstable to a distortion that this supercell can't hold.", "The remaining notes are on the crystal's structure and ground state.", "Without spin–orbit coupling, a narrow gap in r²SCAN of a compound of Sb, Te, Hg or Tl can be too wide as well as too narrow."]}, "run_times": {"this_property": ["Our DFT code, r²SCAN single point (12 atoms, 36 k-points): 12 s on 4 vCPUs (AMD EPYC).", "Our DFT code, HSE06 single point with band energies, 3 runs (12 atoms, 54 k-points): from 5.0 min (bands at 6 k-points) to 7.9 min (bands at 9 k-points) on 16 vCPUs (Intel Xeon), summing to 20 min.", "Our DFT code, HSE06 single point (12 atoms, 54 k-points): 2.0 min on 16 vCPUs (Intel Xeon).", "Our DFT code, r²SCAN single point with band energies (12 atoms, 5×5×5 k-mesh, bands at 4 k-points): 37 s on 4 vCPUs (Intel Xeon).", "Our DFT code, r²SCAN DFPT permittivity and Born charges with their ground state (12 atoms, 36 k-points): 6.2 min on 16 vCPUs (Intel Xeon).", "Our DFT code, r²SCAN DFPT Γ-point phonons with their ground state (12 atoms, 36 k-points): 28 min on 16 vCPUs (Intel Xeon).", "pydefect, finite-size charge corrections, 9 runs: 2 to 3 s each on 4 vCPUs, summing to 21 s.", "Its runs, timed or not, include those on the perfect crystal, and any on an element, but not those behind its hull of competing phases."]}}